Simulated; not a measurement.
{"formula": "CH4N3Rb", "space_group": "Pnma", "property": "band gap under pressure", "method": {"name": "r²SCAN+rVV10, from cells of slightly less and more volume with the shape and atoms relaxed, at 0 K", "program": "dft", "known_error": "In our tests of r²SCAN on nine mostly stiff crystals without moments, the gap's dE/d ln V was on average 1.0 eV from the measured one and its dE/dP 7 meV per GPa, though a soft crystal's error per GPa can be many times that."}, "notes": ["The remaining notes are on the crystal's structure and ground state.", "The gap in r²SCAN+rVV10 is typically 20 to 30% too narrow, by our tests."], "structure": {"cell": {"a": 6.871, "b": 6.976, "c": 7.408}, "sites": [["Rb", "4c", 0.0261, 0.25, 0.074], ["C", "4c", 0.1424, 0.25, 0.6275], ["N", "4c", 0.0198, 0.25, 0.48], ["N", "8d", 0.1969, 0.0765, 0.6861], ["H", "8d", 0.0476, 0.6262, 0.56], ["H", "8d", 0.2031, 0.593, 0.2866]], "relaxed_in": "r²SCAN+rVV10", "starting_structure": "a measured one from the Crystallography Open Database"}, "values": {"gap_slope_with_pressure_meV_per_GPa": null, "gap_slope_with_log_volume_eV": null, "least_direct_gap_slope_with_log_volume_eV": -5.69, "hydrostatic_bulk_modulus_GPa": 28.3}, "ground_state": {"method": "r²SCAN+rVV10", "program": "dft", "energy_above_hull_meV_per_atom": 0, "band_gap_eV": 4.56, "magnetic_order": "none"}, "notes_on_the_results": {"notes": ["With 2% less and more volume (steps of 0.02 in ln V), and the shape and atoms relaxed, the pressure changes by +0.61 and −0.53 GPa, which is a bulk modulus of 28.3 GPa. Each 1% of volume changes a by 0.36%, b by 0.29% and c by 0.35%.", "The r²SCAN+rVV10 gap changes by +61 meV when squeezed and by −112 meV when stretched. Those make no single slope, as the bottom of the conduction bands moves to another k-point when squeezed. The squeezed side alone gives a dE/d ln V of −3.04 eV and the stretched side −5.62, and neither counts as a result.", "The least direct gap changes by +115 meV when squeezed and by −112 meV when stretched, so its dE/d ln V is −5.69 eV and its dE/dP is 200.7 meV per GPa."]}, "run_times": {"this_property": ["r²SCAN+rVV10 relaxation in a fixed cell, 6 runs (36 atoms, 120 k-points): from 13 s (1 step) to 35 s (8 steps) on 16 vCPUs (AMD EPYC), summing to 2.3 min.", "r²SCAN+rVV10 single point with band energies, 3 runs (36 atoms, 36 k-points): from 9 s (bands at 47 k-points) to 9 s (bands at 46 k-points) on 16 vCPUs (AMD EPYC), summing to 27 s.", "Together these used 43 vCPU-minutes."]}}